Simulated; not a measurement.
{"formula": "PdPt2Zn", "space_group": "P4/mmm", "property": "orbital make-up of the electronic states", "method": {"name": "r²SCAN, with Löwdin's projections of the states", "program": "our DFT code", "known_error": "In our tests on 61 crystals, our DFT code and VASP agreed within 0.05 eV on a centre and 1 point on a share nine times in ten, but another choice of orbitals often changes a share by 10 to 60% of itself, and typically moves a centre by 0.1 eV, or by 0.3 for an early metal's d and 0.7 for a metal's p."}, "notes": ["Our DFT code projects the states on free atoms' orbitals, made orthogonal by Löwdin's method, and our own script averages over energy, so counts and shares are approximate.", "A shell's centre is the mean energy of the middle 80% of its filled states, over all its element's atoms, and its marks are the means around their 10% and 90% points. Its count includes its share of the bonds, so a formally empty shell has one too.", "In our tests against measurement (in arXiv:1505.05245 and arXiv:2007.11150), r²SCAN put the d states of Zn and Cd 1.6 to 3.2 eV too high.", "Energies are from the Fermi level, and states are counted down to −12 eV, or −17 for Zn 3d. A shell may have gaps between its marks, so its centre is a mean and needn't be a level. Weight in a distant band can pull a mark far out, and the centre too.", "Densities of states are of both spins, and are converged to about 5%, except beside narrow peaks and in dips. Those at the Fermi level are averaged over about 0.1 eV, so beside a steep edge they take in its tail.", "The rest of the states lies in shells that aren't named, such as most elements' outer s, or in no orbital, as between the atoms. Most metals' empty p shells aren't projected on, so their neighbours' counts and shares take in part of that weight.", "These states are calculated without spin–orbit coupling, which would split Pt 5d."], "structure": {"cell": {"a": 2.78, "c": 7.576}, "sites": [["Pd", "1a", 0, 0, 0], ["Pt", "2h", 0.5, 0.5, 0.2657], ["Zn", "1b", 0, 0, 0.5]], "relaxed_in": "r²SCAN", "starting_structure": "a calculated one from the Alexandria database"}, "values": {"filled_shells": {"Pd 4d": {"electrons_per_atom": 9.3, "centre_eV": -2.52, "lower_mark_eV": -4.9, "upper_mark_eV": -0.4}, "Pt 5d": {"electrons_per_atom": 9.2, "centre_eV": -2.99, "lower_mark_eV": -5.5, "upper_mark_eV": -0.7}, "Zn 3d": {"electrons_per_atom": 10.0, "centre_eV": -7.17, "lower_mark_eV": -7.6, "upper_mark_eV": -5.9}}, "states_at_the_fermi_level_per_eV_per_atom": 0.65, "mean_states_per_eV_per_atom_in_ranges_from_the_fermi_level": {"−1.5 to 0 eV": 1.27, "−0.3 to 0 eV": 1.15, "0 to 0.3 eV": 0.47, "0 to 1.5 eV": 0.34}, "shares_at_the_fermi_level_percent": {"Pt 5d": 48, "Pd 4d": 36, "Zn 3d": 1, "the rest": 15}, "states_at_the_fermi_level_per_eV_per_atom_of_its_element": {"Pd 4d": 0.94, "Pt 5d": 0.62, "Zn 3d": 0.013}}, "ground_state": {"method": "r²SCAN", "program": "our DFT code", "energy_above_hull_meV_per_atom": 25, "magnetic_order": "none"}, "notes_on_the_results": {"notes": ["Within 1.5 eV of the Fermi level the density of states, per eV and atom and averaged over about 0.1 eV, is highest (1.63) at −0.35 eV. Within 1.5 eV of the Fermi level it is lowest (0.23) at the upper end of that range."]}, "run_times": {"this_property": ["Our DFT code, r²SCAN single point with density of states (4 atoms, 845 k-points, 5,184-point k-mesh for the density of states): 14 s on 4 vCPUs (AMD EPYC)."]}}